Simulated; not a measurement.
{"formula": "MgGaAlO4", "space_group": "P4_122", "property": "infrared spectrum", "method": {"name": "r²SCAN, from the harmonic vibrations at Γ and the Born charges", "program": "dft", "known_error": "In our tests of r²SCAN on 200 measured infrared and Raman lines of 41 crystals, half of the frequencies were within 1.6% and nine in ten within 7%, soft ones worst, but no intensity was compared with a measurement."}, "notes": ["By symmetry, the optical modes are 9A1 + 10B1 + 11B2, seen in Raman spectra alone; 11A2, seen in infrared spectra alone; and 20E, seen in both Raman and infrared spectra.", "Only a few kinds of bond are examined in naming a mode's motion, so it may also stretch others.", "The lines are at their harmonic, transverse frequencies. Stability away from Γ wasn't calculated. Intensities are areas, averaged over directions and for a mole of the formula as it's written. A relative one has the largest as 100, and is null where symmetry forbids the line. Brackets give the direction of the field that is absorbed. Only the main shares of the kinetic energy are given.", "The remaining notes are on the crystal's structure and ground state.", "The gap in r²SCAN is typically 20 to 30% too narrow, by our tests."], "caution": "The crystal's structure or ground state is in some doubt; see the notes after the results.", "structure": {"cell": {"a": 5.811, "c": 8.202}, "sites": [["Mg", "4c", 0.2501, 0.2501, 0.375], ["Ga", "4a", 0, 0.2557, 0], ["Al", "4b", 0.5, 0.2559, 0], ["O", "8d", 0.0301, 0.258, 0.7579], ["O", "8d", 0.2581, 0.4798, 0.9835]], "relaxed_in": "r²SCAN", "starting_structure": "a calculated one from the Open Quantum Materials Database"}, "values": {"infrared_active_lines": 31, "strongest_line_cm-1": 388, "its_intensity_km_per_mol": 953, "total_intensity_km_per_mol": 4613, "highest_polar_longitudinal_frequency_cm-1": 785, "lines": [{"frequency_cm-1": 147, "symmetry": "B2", "relative_intensity": null, "raman_active": true, "kinetic_energy": "Ga 66%, O 20%"}, {"frequency_cm-1": 152, "symmetry": "A2 (∥ c)", "relative_intensity": 0, "raman_active": false, "kinetic_energy": "Ga 56%, O 23%, Al 17%"}, {"frequency_cm-1": 153, "symmetry": "B1", "relative_intensity": null, "raman_active": true, "kinetic_energy": "Ga 83%"}, {"frequency_cm-1": 166, "symmetry": "E (⊥ c)", "relative_intensity": 0, "raman_active": true, "kinetic_energy": "Ga 87%"}, {"frequency_cm-1": 178, "symmetry": "A1", "relative_intensity": null, "raman_active": true, "kinetic_energy": "Ga 62%, O 17%, Mg 17%"}, {"frequency_cm-1": 229, "symmetry": "B1", "relative_intensity": null, "raman_active": true, "kinetic_energy": "Al 46%, O 29%, Mg 23%"}, {"frequency_cm-1": 231, "symmetry": "E (⊥ c)", "relative_intensity": 1, "raman_active": true, "kinetic_energy": "Ga 71%"}, {"frequency_cm-1": 243, "symmetry": "A2 (∥ c)", "relative_intensity": 0, "raman_active": false, "kinetic_energy": "Ga 46%, Mg 36%"}, {"frequency_cm-1": 254, "symmetry": "B2", "relative_intensity": null, "raman_active": true, "kinetic_energy": "Ga 76%"}, {"frequency_cm-1": 258, "symmetry": "E (⊥ c)", "relative_intensity": 1, "raman_active": true, "kinetic_energy": "Ga 37%, Mg 26%, Al 21%"}, {"frequency_cm-1": 272, "symmetry": "B2", "relative_intensity": null, "raman_active": true, "kinetic_energy": "Mg 62%, O 22%"}, {"frequency_cm-1": 286, "symmetry": "A2 (∥ c)", "relative_intensity": 0, "raman_active": false, "kinetic_energy": "Mg 67%, O 22%"}, {"frequency_cm-1": 294, "symmetry": "A1", "relative_intensity": null, "raman_active": true, "kinetic_energy": "Ga 33%, Al 33%, Mg 19%"}, {"frequency_cm-1": 296, "symmetry": "E (⊥ c)", "relative_intensity": 0, "raman_active": true, "kinetic_energy": "Al 44%, O 37%, Mg 16%"}, {"frequency_cm-1": 306, "symmetry": "B1", "relative_intensity": null, "raman_active": true, "kinetic_energy": "Mg 70%, O 30%"}, {"frequency_cm-1": 307, "symmetry": "E (⊥ c)", "relative_intensity": 0, "raman_active": true, "kinetic_energy": "Mg 66%, O 31%"}, {"frequency_cm-1": 318, "symmetry": "A2 (∥ c)", "relative_intensity": 9, "raman_active": false, "kinetic_energy": "O 53%, Al 24%, Ga 17%"}, {"frequency_cm-1": 321, "symmetry": "E (⊥ c)", "relative_intensity": 2, "raman_active": true, "kinetic_energy": "Mg 50%, O 47%"}, {"frequency_cm-1": 323, "symmetry": "A2 (∥ c)", "relative_intensity": 4, "raman_active": false, "kinetic_energy": "O 82%"}, {"frequency_cm-1": 335, "symmetry": "E (⊥ c)", "relative_intensity": 1, "raman_active": true, "kinetic_energy": "O 56%, Mg 34%"}, {"frequency_cm-1": 347, "symmetry": "B2", "relative_intensity": null, "raman_active": true, "kinetic_energy": "O 45%, Al 31%, Ga 20%"}, {"frequency_cm-1": 351, "symmetry": "E (⊥ c)", "relative_intensity": 10, "raman_active": true, "kinetic_energy": "O 93%"}, {"frequency_cm-1": 376, "symmetry": "B2", "relative_intensity": null, "raman_active": true, "kinetic_energy": "O 95%"}, {"frequency_cm-1": 377, "symmetry": "A1", "relative_intensity": null, "raman_active": true, "kinetic_energy": "O 99%"}, {"frequency_cm-1": 388, "symmetry": "A2 (∥ c)", "relative_intensity": 0, "raman_active": false, "kinetic_energy": "O 81%"}, {"frequency_cm-1": 388, "symmetry": "E (⊥ c)", "relative_intensity": 100, "raman_active": true, "kinetic_energy": "O 45%, Ga 28%, Mg 17%"}, {"frequency_cm-1": 404, "symmetry": "B1", "relative_intensity": null, "raman_active": true, "kinetic_energy": "O 47%, Mg 28%, Al 16%"}, {"frequency_cm-1": 413, "symmetry": "B2", "relative_intensity": null, "raman_active": true, "kinetic_energy": "O 50%, Al 43%", "motion": "stretches Al–O"}, {"frequency_cm-1": 417, "symmetry": "A2 (∥ c)", "relative_intensity": 61, "raman_active": false, "kinetic_energy": "O 64%, Mg 15%"}, {"frequency_cm-1": 419, "symmetry": "A1", "relative_intensity": null, "raman_active": true, "kinetic_energy": "Mg 48%, O 29%, Al 23%"}, {"frequency_cm-1": 420, "symmetry": "B1", "relative_intensity": null, "raman_active": true, "kinetic_energy": "O 72%, Mg 26%"}, {"frequency_cm-1": 425, "symmetry": "A1", "relative_intensity": null, "raman_active": true, "kinetic_energy": "O 85%", "motion": "stretches Al–O"}, {"frequency_cm-1": 430, "symmetry": "E (⊥ c)", "relative_intensity": 16, "raman_active": true, "kinetic_energy": "O 85%"}, {"frequency_cm-1": 438, "symmetry": "B1", "relative_intensity": null, "raman_active": true, "kinetic_energy": "O 84%", "motion": "stretches Al–O"}, {"frequency_cm-1": 438, "symmetry": "B2", "relative_intensity": null, "raman_active": true, "kinetic_energy": "O 72%"}, {"frequency_cm-1": 467, "symmetry": "E (⊥ c)", "relative_intensity": 74, "raman_active": true, "kinetic_energy": "Al 52%, O 45%", "motion": "stretches Al–O"}, {"frequency_cm-1": 474, "symmetry": "A2 (∥ c)", "relative_intensity": 50, "raman_active": false, "kinetic_energy": "O 47%, Al 43%", "motion": "stretches Al–O"}, {"frequency_cm-1": 502, "symmetry": "E (⊥ c)", "relative_intensity": 12, "raman_active": true, "kinetic_energy": "O 77%, Al 17%"}, {"frequency_cm-1": 509, "symmetry": "E (⊥ c)", "relative_intensity": 30, "raman_active": true, "kinetic_energy": "Al 41%, O 37%", "motion": "stretches Al–O"}, {"frequency_cm-1": 516, "symmetry": "A2 (∥ c)", "relative_intensity": 4, "raman_active": false, "kinetic_energy": "Al 50%, Mg 23%, O 20%"}, {"frequency_cm-1": 523, "symmetry": "E (⊥ c)", "relative_intensity": 4, "raman_active": true, "kinetic_energy": "O 89%"}, {"frequency_cm-1": 537, "symmetry": "B1", "relative_intensity": null, "raman_active": true, "kinetic_energy": "O 75%, Mg 25%", "motion": "stretches Mg–O"}, {"frequency_cm-1": 538, "symmetry": "E (⊥ c)", "relative_intensity": 0, "raman_active": true, "kinetic_energy": "O 76%, Mg 24%", "motion": "stretches Mg–O"}, {"frequency_cm-1": 571, "symmetry": "B2", "relative_intensity": null, "raman_active": true, "kinetic_energy": "Al 51%, O 38%", "motion": "stretches Al–O"}, {"frequency_cm-1": 573, "symmetry": "A1", "relative_intensity": null, "raman_active": true, "kinetic_energy": "O 99%"}, {"frequency_cm-1": 577, "symmetry": "B2", "relative_intensity": null, "raman_active": true, "kinetic_energy": "O 67%, Al 29%", "motion": "stretches Al–O"}, {"frequency_cm-1": 603, "symmetry": "B1", "relative_intensity": null, "raman_active": true, "kinetic_energy": "O 76%, Al 19%", "motion": "stretches Al–O and Mg–O"}, {"frequency_cm-1": 605, "symmetry": "A1", "relative_intensity": null, "raman_active": true, "kinetic_energy": "O 75%, Al 20%", "motion": "stretches Al–O and Mg–O"}, {"frequency_cm-1": 606, "symmetry": "E (⊥ c)", "relative_intensity": 45, "raman_active": true, "kinetic_energy": "O 79%"}, {"frequency_cm-1": 611, "symmetry": "A2 (∥ c)", "relative_intensity": 0, "raman_active": false, "kinetic_energy": "O 84%", "motion": "stretches Mg–O"}, {"frequency_cm-1": 614, "symmetry": "B2", "relative_intensity": null, "raman_active": true, "kinetic_energy": "O 82%", "motion": "stretches Mg–O and Al–O"}, {"frequency_cm-1": 624, "symmetry": "B1", "relative_intensity": null, "raman_active": true, "kinetic_energy": "O 82%"}, {"frequency_cm-1": 626, "symmetry": "A2 (∥ c)", "relative_intensity": 33, "raman_active": false, "kinetic_energy": "O 75%, Al 16%", "motion": "stretches Mg–O and Al–O"}, {"frequency_cm-1": 629, "symmetry": "A1", "relative_intensity": null, "raman_active": true, "kinetic_energy": "O 82%"}, {"frequency_cm-1": 638, "symmetry": "E (⊥ c)", "relative_intensity": 16, "raman_active": true, "kinetic_energy": "O 73%, Al 22%", "motion": "stretches Al–O"}, {"frequency_cm-1": 640, "symmetry": "B1", "relative_intensity": null, "raman_active": true, "kinetic_energy": "O 95%"}, {"frequency_cm-1": 641, "symmetry": "E (⊥ c)", "relative_intensity": 0, "raman_active": true, "kinetic_energy": "O 94%"}, {"frequency_cm-1": 671, "symmetry": "E (⊥ c)", "relative_intensity": 8, "raman_active": true, "kinetic_energy": "O 83%, Al 15%"}, {"frequency_cm-1": 716, "symmetry": "B2", "relative_intensity": null, "raman_active": true, "kinetic_energy": "O 100%", "motion": "stretches Mg–O"}, {"frequency_cm-1": 735, "symmetry": "A1", "relative_intensity": null, "raman_active": true, "kinetic_energy": "O 100%", "motion": "stretches Mg–O"}, {"frequency_cm-1": 751, "symmetry": "E (⊥ c)", "relative_intensity": 0, "raman_active": true, "kinetic_energy": "O 85%", "motion": "stretches Mg–O"}]}, "ground_state": {"method": "r²SCAN", "program": "dft", "energy_above_hull_meV_per_atom": 30, "magnetic_order": "none"}, "notes_on_the_results": {"notes": ["The Born charges, as means over directions and each element's atoms, are 2.08 for Mg, 2.97 for Ga, 2.81 for Al and −1.97 for O. A line's dipole needn't follow from the mean Born charges, since their principal values run from 2.41 to 3.55 for Al.", "The remaining notes are on the crystal's structure and ground state.", "The crystal lies 30 meV per atom above another structure of this formula, one from OQMD in space group P4_122 too but with its atoms arranged differently."]}, "run_times": {"this_property": ["r²SCAN DFPT Γ-point phonons, permittivity and Born charges with their ground state (28 atoms, 36 k-points, further k-points of its own for the field's response): 1.9 min on 16 vCPUs (Intel Xeon)."]}}